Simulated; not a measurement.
{"formula": "SrNi4Sb12", "space_group": "Im-3", "property": "electric field gradients and quadrupole couplings", "method": {"name": "r²SCAN", "program": "our DFT code", "known_error": "In our tests on 74 crystals, 83 quadrupole couplings of various elements lay typically 10% from the measured ones, and within 25% four times in five, though small ones can be far off."}, "notes": ["The gradients are for atoms at rest. Vzz is the tensor's principal value of largest size. A coupling is the size of eQVzz/h, for the isotope's tabulated quadrupole moment Q (Stone, IAEA, INDC(NDS)-0833, 2021).", "Spin–orbit coupling is left out, which can move the gradients at and beside Sb. In our tests it moved some heavy elements' by next to nothing, and Bi's in Bi₂Se₃ by over half.", "The gradient at Ni is less sure than the known error says. In our repeats of gradients over 0.3 × 10²¹ V/m² that passed our other checks, our DFT code's and VASP's sizes differed by over a quarter at 17 of 48 sites of Ni and 12 of 44 of Ir, against 4% of all others."], "caution": "Some of these results are doubtful; see the notes after them.", "values": {"sites": {"Sr": {"Vzz_1e21_V_per_m2": 0.0}, "Ni": {"Vzz_1e21_V_per_m2": -0.76, "asymmetry": 0.0, "isotope": "61Ni", "quadrupole_coupling_size_MHz": 2.99, "highest_NQR_line_MHz": 1.5}, "Sb": {"Vzz_1e21_V_per_m2": -8.6, "asymmetry": 0.57, "Vzz_axis": "along ⟨100⟩", "isotope": "121Sb", "quadrupole_coupling_size_MHz": 113, "highest_NQR_line_MHz": 32.0}}}, "structure": {"cell": {"a": 9.291}, "sites": [["Sr", "2a", 0, 0, 0], ["Ni", "8c", 0.25, 0.25, 0.25], ["Sb", "24g", 0, 0.1613, 0.3394]], "relaxed_in": "r²SCAN", "starting_structure": "a calculated one from the Alexandria database"}, "ground_state": {"method": "r²SCAN", "program": "our DFT code", "energy_above_hull_meV_per_atom": 51, "magnetic_order": "none"}, "notes_on_the_results": {"notes": ["By Löwdin's projections, Sb's p orbital along the axis of Vzz holds 1.18 electrons, and the two across it 1.07 each on average. These counts move charge from anions to cations, so they compare only between sites with like neighbours, and to about 0.03 electron. In our tests an imbalance of under 0.2 electron followed the gradient poorly.", "At Ni, a coarser mesh of k-points may change the gradient by up to a quarter, or by 0.04 × 10²¹ V/m² where it is small."]}, "run_times": {"this_property": ["Our DFT code, r²SCAN single point with electric field gradients (17 atoms, 8×8×8 k-mesh): 12 s on 16 vCPUs (AMD EPYC).", "Our DFT code, r²SCAN single point with electric field gradients (17 atoms, 6×6×6 k-mesh): 25 s on 4 vCPUs (Intel Xeon).", "Our DFT code, r²SCAN single point (17 atoms, 6×6×6 k-mesh): 67 s on 4 vCPUs (Intel Xeon).", "Together these used 9.3 vCPU-minutes."]}}